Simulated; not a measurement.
{"formula": "HoMn2Ge2", "space_group": "I4/mmm", "property": "surface energy and work function", "of": {"face": "(1 0 3)", "termination": "Mn, with Ge at 0.26 Å beneath it as cut"}, "method": {"name": "r²SCAN on a slab", "program": "our DFT code", "known_error": "In our r²SCAN tests on four faces of Fe and Ni, work functions were 0.25 to 1.0 eV too low, and Fe's mean surface energy matched measurement; other magnets' are untested."}, "notes": ["The slab was started in the crystal's magnetic order, and no other was tried at the face.", "The surface stress is rough: in our test on one face of a metal, it went from 0.8 to 1.9 N/m with the mesh and the thickness.", "The moments are sizes, for each element's outermost atoms, however deep those lie. Each is within a sphere whose radius is about 0.4 of its atom's shortest bond, so a change in that bond at the face changes the value by that alone.", "The slab is bare and stoichiometric. A learned potential (PET-OMat) chose its cut and starting positions, from which r²SCAN relaxed it. A reconstruction may have been missed, and no other thickness was tried.", "The remaining notes are on the crystal's structure and ground state.", "Ho is calculated as trivalent, with its 4f electrons held in the core, so their moment and levels are left out. Its PAW file is pslibrary's, regenerated with an added f projector that was set by agreement with VASP.", "r²SCAN can give a metal moments that are too large, or that the real one lacks, and can choose the wrong order.", "r²SCAN's large moments on Mn made several metals' volumes over 5% too large in our tests."], "caution": "The crystal's structure or ground state is in some doubt; see the notes after the results.", "values": {"surface_energy_J_per_m2": 1.02, "work_function_eV": 3.97, "tensile_surface_stress_averaged_over_directions_N_per_m": 1.2, "outer_atoms_move_out_from_slab_middle_A": {"Mn": -0.14}, "moment_within_spheres_of_topmost_atoms_μB": {"Mn": 3.92}, "their_moment_within_spheres_in_the_crystal_μB": {"Mn": 3.49}}, "structure": {"cell": {"a": 4.055, "c": 10.857}, "sites": [["Ho", "2a", 0, 0, 0], ["Mn", "4d", 0, 0.5, 0.25], ["Ge", "4e", 0, 0, 0.3849]], "relaxed_in": "r²SCAN", "starting_structure": "a calculated one from the Materials Project", "slab": {"atoms": 80, "thickness_A": 10.8, "surface_cell": {"a": 4.06, "b": 32.61, "gamma": 90.0}}}, "ground_state": {"method": "r²SCAN", "program": "our DFT code", "energy_above_hull_meV_per_atom": 0, "magnetic_order_without_4f_moments": "antiferromagnetic"}, "notes_on_the_results": {"notes": ["The cut breaks 18.1 Ho–Mn (3.36 to 3.41 Å), 12.1 Ho–Ge (3.13 Å), 6.0 Mn–Ge (2.49 to 2.52 Å), 6.0 Mn–Mn (2.87 Å) and 3.0 Ge–Ge (2.48 to 2.51 Å) bonds per nm², for the two new faces together.", "The remaining notes are on the crystal's structure and ground state.", "In its magnetic order, a distortion shifts atoms by up to 0.03 Å, which is averaged out in the structure that is given."]}, "run_times": {"this_property": ["The learned potential PET-OMat, first guess at the structure, which DFT may not use (20 atoms): 11 s on 4 vCPUs (Intel Xeon).", "The learned potential PET-OMat, screening and relaxations of candidate slabs, 4 runs: from 31 s (at most 96 atoms, 1 face) to 2.4 min (at most 96 atoms, 6 faces) on 16 vCPUs, summing to 4.2 min.", "Our DFT code, r²SCAN relaxation in a fixed cell, 4 runs (spin-polarised, cell with vacuum, 5 steps): from 64 s (20 atoms, 81 k-points) to 7.5 min (80 atoms, 18 k-points) on 16 vCPUs (AMD EPYC), summing to 14 min.", "Our DFT code, r²SCAN single point, 8 runs (spin-polarised): from 45 s (20 atoms, 588 k-points) to 4.4 min (80 atoms, 28 k-points, cell with vacuum) on 16 vCPUs (AMD EPYC), summing to 18 min.", "Together these used 9.8 vCPU-hours.", "These runs were for 4 cuts of its faces together."]}}